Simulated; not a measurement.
{"formula": "ZrOTe", "space_group": "P4/nmm", "property": "point defect", "of": {"defect": "interstitial Zr"}, "method": {"name": "r²SCAN+rVV10 supercell at one k-point, searched from several starting structures in PBEsol, relaxed in VASP, given its energies by single points in our DFT code, corrected for its size, and set against HSE06's band edges", "program": "VASP 6.6.1 for the supercells' structures, with our DFT code for their energies, our DFT code for the band edges and the permittivity, and pydefect 0.10.1 for the correction", "known_error": "This sort of defect wasn't checked systematically, but donors' levels deeper than 0.1 eV were 0.4 eV from measured ones on average, and anion vacancies' 0.6 eV; formation energies were 0.5 eV off for Schottky and Frenkel pairs, nearly all in halides, and a like calculation of neutral oxygen vacancies was 0.8 eV off. All those tests but the oxygen vacancies' had VASP's energies for the supercells, and not our DFT code's. The cells weren't relaxed again in our DFT code, which would usually change the energies only slightly. A capture's relaxation and emission peak are more sensitive to that."}, "notes": ["Charges from +4 to +2 were calculated, in a supercell of 48 atoms whose images lie 10.3 Å apart. There, at one mean-value k-point, away from Γ, VASP relaxed ten defect structures with PBEsol, and then, with r²SCAN+rVV10, the best at each charge that the defect held. A relaxation stops, often at its first step in the second functional, once it is predicted to gain under 4 meV more in the first or 8 meV in the second, and that gain is counted. One that runs out of steps may have up to 50 meV left. The size correction (after Kumagai and Oba) uses a static permittivity of 11 to 24 by axis.", "Where Zr has a partly filled d or f shell, its levels are less sure, since r²SCAN misplaces such a shell.", "O₂ is taken as no richer than at 1000 K and 1 bar, and all else is at 0 K.", "The remaining notes are on the crystal's structure and ground state.", "With spin–orbit coupling a gap in r²SCAN+rVV10 is usually too narrow, so it needn't be nearer the real one than the gap without."], "caution": "Some of these results are doubtful; see the notes after them.", "structure": {"origin_choice": 2, "cell": {"a": 3.646, "c": 8.987}, "sites": [["Zr", "2c", 0.25, 0.25, 0.1334], ["O", "2a", 0.75, 0.25, 0], ["Te", "2c", 0.25, 0.25, 0.6818]], "relaxed_in": "r²SCAN+rVV10", "starting_structure": "a calculated one from the Alexandria database"}, "values": {"host_band_gap_eV": 1.29, "stable_charges": [3, 2, 1], "further_charges_may_be_stable": true, "transition_levels": [{"charges": "+3/+2", "above_valence_band_eV": 0.48, "below_conduction_band_eV": 0.81}, {"charges": "+2/+1", "above_valence_band_eV": null, "below_conduction_band_eV": null}], "formation_energy_with_fermi_level_at_valence_band_top_eV": {"+4": 0.86, "+3": 0.72, "+2": 1.2, "+1": null}, "formation_energy_with_fermi_level_in_mid_gap_eV": 2.49, "growth_for_these_energies": {"favours_the_defect": "most", "chemical_potentials_from_elements_at_0_K_eV": {"Zr": -1.35}, "in_equilibrium_with": ["the phases into which the crystal would decompose, in its place", "solid ZrTe₂ from the Materials Project", "solid Zr₅Te₈ (structure by analogy)"]}, "opposite_growth": {"chemical_potentials_from_elements_at_0_K_eV": {"Zr": -2.87}, "in_equilibrium_with": ["the phases into which the crystal would decompose, in its place", "solid ZrTe₂ from the Materials Project", "solid ZrTe₃ from the Materials Project"], "adds_to_formation_energy_eV": 1.51}, "unpaired_electrons": {"+3": 1, "+2": 0}, "capture_of_a_carrier": {"charge_before": 3, "captures": "electron", "zero_phonon_line_eV": 0.81, "relaxation_energy_eV": 0.13, "mean_phonon_energy_meV": 35, "huang_rhys_factor": null, "classical_barrier_to_nonradiative_capture_eV": null, "emission_peak_if_radiative_eV": 0.68, "emission_width_at_300_K_eV": 0.21}}, "ground_state": {"method": "r²SCAN+rVV10", "program": "our DFT code", "energy_above_hull_meV_per_atom": 21, "magnetic_order": "none"}, "notes_on_the_results": {"notes": ["Aligned by the mean electrostatic potential, HSE06's valence-band top lies 0.21 eV below r²SCAN+rVV10's, and its conduction-band bottom 0.25 eV above r²SCAN+rVV10's, whose gap is 0.84 eV with the supercell's settings. These values leave out spin–orbit coupling, which narrows the ground state's gap by 0.23 eV. Unless it is said below, a deep level stays put while those edges move, so its depth changes by that edge's shift.", "The formation energies and levels are from single points in our DFT code with r²SCAN+rVV10, at the same k-point, on the structures that VASP relaxed: the perfect cell's and the defect's at charges of +4, +3 and +2. The elements' energies are our DFT code's too, as the chemical potentials are. The structures, the spins, the orbitals that decide which states count, the band masses and the relaxation that follows a capture are VASP's. So are r²SCAN's own gap and band edges above.", "The level (+2/+1) isn't settled: at a charge of +1, its electron might trap itself in so polar a crystal, and no distortion that would trap it was calculated. It isn't known whether the defect can turn negative.", "At a charge of +3, with one unpaired electron and 80% of the atoms' spin on two Zr, it has 5 Te at 2.68 to 3.03 Å and 1 Zr at 2.95 Å. At a charge of +2, it has 5 Te at 2.63 to 3.17 Å and 1 Zr at 2.93 Å.", "These energies put the crystal 21 meV per atom above its competing phases of other formulas, which is within the functional's error, so it is taken as level with them, which narrows the chemical potentials' range or fixes them. From its element at 0 K, whatever else that would form, it costs 1.35 eV less.", "At a charge of +3 the defect can capture an electron from the conduction-band bottom, which frees 0.81 eV. The atoms then move, by 2.2 amu^½ Å in mass-weighted distance, and give 0.13 eV to phonons, so the emission peaks at 0.68 eV. Of that relaxation, 0.04 eV is the correction for the cell's size, mostly for the ions' polarisation beyond it. The motion and its forces are only those within the cell. By the forces that set off that motion, the phonons' mean energy is 35 meV. That makes the band 0.16 eV wide at half its height in the cold, and 0.21 eV at 300 K. The classical barrier to capture and the Huang–Rhys factor are too sensitive to the small forces that were left on the initial structure to be given. Any error in HSE06's gap passes into these energies. Stiff modes rule the phonons' mean energy, so a Huang–Rhys factor made from it would be a lower bound. This isn't the light of a transition within Zr's own d or f shells, which wasn't calculated. In our tests in GaN, this method's emission peaks were 0.15 to 0.9 eV too low.", "These further numbers aren't settled. With a calculated band mass of 1.1 free-electron masses, a hydrogen-like model would bind the electron at a charge of +1 by roughly 0.17 eV.", "Whether a charge more negative than +1 is stable isn't known, since that turns on an energy that this method can't give.", "These numbers aren't settled, and are only for information. With the Fermi level at the valence-band top, the formation energy came out at 2.32 eV or less at a charge of +1 and 3.57 eV or less at 0. A bound isn't a run's energy, but that of the next charge with a weakly bound carrier added.", "The size correction reaches 2.5 eV, so the energy at a charge of +4 and +3 is less sure. Each charge's spin was chosen at a k-point that splits degenerate levels, and in PBEsol unless another came close there, so a higher one may be the true one. Only its likeliest places were calculated, so a lower one may have been missed. Only the nearest neighbours are listed, so longer bonds may be left out.", "The remaining notes are on the crystal's structure and ground state.", "At its size, the gap in r²SCAN+rVV10 is typically 20 to 40% too narrow, by our tests, and can be under half the real one."]}, "run_times": {"this_property": ["Our DFT code, r²SCAN single point, 2 runs (6 atoms): 6 s (100 k-points) and 6 s (294 k-points) on 4 vCPUs (AMD EPYC).", "Our DFT code, r²SCAN single point with band energies, 2 runs (6 atoms, 196 k-points): 7 s (bands at 17 k-points) and 11 s (bands at 123 k-points) on 4 vCPUs (AMD EPYC).", "Our DFT code, HSE06 single point with band energies (6 atoms, 128 k-points, bands at 2 k-points): 37 s on 16 vCPUs (Intel Xeon).", "Our DFT code, r²SCAN single point with band energies (6 atoms, 144 k-points, bands at 4 k-points): 7 s on 4 vCPUs (Intel Xeon).", "Our DFT code, r²SCAN DFPT Γ-point phonons, permittivity and Born charges with their ground state (6 atoms, 196 k-points, 1,176-point k-mesh for the density and further k-points of its own for the field's response): 56 s on 16 vCPUs (Intel Xeon).", "pydefect, finite-size charge corrections, 16 runs: 1 to 2 s each on 4 vCPUs, summing to 29 s.", "Our DFT code, r²SCAN+rVV10 single point, 4 runs (1 k-point): from 20 s (49 atoms, charged cell) to 52 s (48 atoms) on 4 vCPUs (Intel Xeon), summing to 2.2 min.", "Our DFT code, r²SCAN+rVV10 single point with band energies (6 atoms, 144 k-points, bands at 4 k-points): 14 s on 4 vCPUs (Intel Xeon).", "Its runs, timed or not, include those on the perfect crystal, and any on an element, but not those behind its hull of competing phases."]}}